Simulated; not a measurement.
{"case": "P in place of As at the interface of Al₀.₂₅Ga₀.₇₅As on GaAs(001)", "method": "The results below are calculated by density functional theory, and not measured. Each follows the name of its functional. The learned potential PET-MAD relaxed 72 starting structures. From its lowest, r²SCAN in our DFT code (PAW, 500 eV, Gaussian smearing of 0.1 eV) relaxed 6 to 0.02 eV/Å on a shifted 3×3 k-mesh, and gave the listed sites' values on 5×5. The cell keeps the clean superlattice's size. HSE06, also in our DFT code, ran on the whole cell at r²SCAN's structures. Its value is its difference from r²SCAN on 2×2, added to r²SCAN's. Taking that on 2×2 with another shift instead moves the energies and shifts that are given by up to 0.01 eV. Band edges are the bulk crystal's in the same functional, placed in the cell by the potential at its atoms. For the lower density, only each region's lowest site, and any undistorted rival of a distorted one, were relaxed again by r²SCAN in a wider cell, with spin where they had it and values on 3×3. The meshes leave a change of under about 0.03 eV between the densities unresolved. A site has spin only where a moment is given. Nothing has spin–orbit coupling.", "check_against_measurements": "Eight partition energies, of B, P and As between Si or Ge and SiGe and of Be and Zn at junctions on GaAs and InP, were compared with values worked out from measured concentrations, after scaling to the measured alloy where that differed. r²SCAN had the preferred side right in all eight and missed them by 0.05 eV (root mean square), and HSE06 by 0.07 eV, against 0.12 eV for guessing no preference. Arsenic was tested only against Ge, and the values on Si are means over two ordered alloys, of which that with 25% Ge gave P no preference. No measurement tested the segregation energies to the interface itself, the shifts, the offsets, any interstitial, any other dopant or host, or any other sort of junction.", "numerical_checks": "In 13 cases at such junctions, r²SCAN single points in VASP came within 0.02 eV of our DFT code's for one segregation energy each and any shift, and a finer k-mesh moved those by up to 0.02 eV. A longer search found no lower site for that energy. In eight more, with Li, Na, Cu, Br, Tl, Pb, Sc and Cd, r²SCAN in VASP came within 0.03 eV.", "limits": "This is one ordered interface at 0 K, with one dopant atom in each cell. It has no steps, dislocations, vacancies, clusters or second phases, which can dominate a real sample, and nothing tests whether so much of the dopant would dissolve.", "interface": "Calculated figures here are r²SCAN's, unless another method is named. The cell is a coherent (001) superlattice of 28 Å of GaAs and 28 Å of Al₀.₂₅Ga₀.₇₅As, in the zinc-blende structure, at r²SCAN's lattice constant of GaAs (a = 5.667 Å). The Al₀.₂₅Ga₀.₇₅As has under 0.1% of strain. The Al₀.₂₅Ga₀.₇₅As is an ordered stand-in for the random alloy, in which every As has one Al and three Ga neighbours. Its cation planes are alternately half Al and pure Ga, and the boundary is taken at the plane of Ga before the first with Al. The atoms and the period were relaxed in r²SCAN from the ideal lattice's sites. No intermixed or stepped interface was tried, and there are no dislocations.", "definitions": "The segregation energy is that of the cell with P on the lowest site found at the interface, less that with it on the lowest found in one side's interior, both in place of As. It is negative where the dopant prefers the interface, which reaches from about 4.5 Å under the boundary to 3.5 Å over it. The boundary is the height at which GaAs, below, meets Al₀.₂₅Ga₀.₇₅As. The energies in sites count from that lowest site at the interface. Every cell is neutral and has one dopant, so in an interior too the dopants form a sheet. Its carriers can pass to the other side, 1 to 2 nm away, so that reference isn't a bulk crystal's at a set Fermi level. The shift is the rise that the dopant gives to the bands of Al₀.₂₅Ga₀.₇₅As against those of GaAs, from the electrostatic potential at each side's deep atoms, followed along its slope to the boundary. Only one of the cell's two interfaces is doped. An offset is the edge of Al₀.₂₅Ga₀.₇₅As less that of GaAs. It wasn't tried in place of Ga or Al or as an interstitial, where it may lie lower.", "dopant_density_in_1e14_per_cm2": 1.56, "segregation_energy_eV": {"from the interior of GaAs": {"r2SCAN": -0.03, "HSE06": -0.03}, "from the interior of Al₀.₂₅Ga₀.₇₅As": {"r2SCAN": 0.0, "HSE06": 0.0}}, "band_offset_shift_eV": {"r2SCAN": 0.0, "HSE06": 0.0}, "lowest_site_at_the_interface": {"relaxed_in": "r2SCAN", "place": "the first atomic layer of Al₀.₂₅Ga₀.₇₅As", "sort": "in place of As", "height_over_the_boundary_A": 1.4, "neighbours": "1 Al at 2.39 Å and 3 Ga at 2.39 Å", "replaces_atom": 81}, "partition_energy_eV": {"inside Al₀.₂₅Ga₀.₇₅As less inside GaAs": {"r2SCAN": -0.03, "HSE06": -0.03}}, "band_offsets_eV": {"r2SCAN": {"clean": {"valence": -0.13, "conduction": 0.21}, "doped": {"valence": -0.13, "conduction": 0.21}}, "HSE06": {"clean": {"valence": -0.13, "conduction": 0.19}, "doped": {"valence": -0.13, "conduction": 0.19}}}, "at_a_lower_density_in_r2SCAN": {"dopant_density_in_1e14_per_cm2": 0.78, "segregation_energy_eV": {"from the interior of GaAs": -0.03, "from the interior of Al₀.₂₅Ga₀.₇₅As": 0.0}, "band_offset_shift_eV": 0.0, "neighbours_at_the_interface": "1 Al at 2.39 Å and 3 Ga at 2.39 Å"}, "sites": [{"relaxed_in": "r2SCAN", "place": "the interior of GaAs", "sort": "in place of As", "height_over_the_boundary_A": -15.6, "neighbours": "4 Ga at 2.39 Å", "replaces_atom": 33, "counts_as_the_interface": false, "energy_eV": {"r2SCAN": 0.03, "HSE06": 0.03}}, {"relaxed_in": "r2SCAN", "place": "the eighth atomic layer of GaAs", "sort": "in place of As", "height_over_the_boundary_A": -9.9, "neighbours": "4 Ga at 2.39 Å", "replaces_atom": 49, "counts_as_the_interface": false, "energy_eV": {"r2SCAN": 0.03}}, {"relaxed_in": "r2SCAN", "place": "the fourth atomic layer of GaAs", "sort": "in place of As", "height_over_the_boundary_A": -4.3, "neighbours": "4 Ga at 2.39 Å", "replaces_atom": 65, "counts_as_the_interface": true, "energy_eV": {"r2SCAN": 0.03}, "band_offset_shift_eV": {"r2SCAN": 0.0}}, {"relaxed_in": "r2SCAN", "place": "the second atomic layer of GaAs", "sort": "in place of As", "height_over_the_boundary_A": -1.4, "neighbours": "4 Ga at 2.39 Å", "replaces_atom": 73, "counts_as_the_interface": true, "energy_eV": {"r2SCAN": 0.03, "HSE06": 0.03}, "band_offset_shift_eV": {"r2SCAN": 0.0, "HSE06": 0.0}}, {"relaxed_in": "r2SCAN", "place": "the first atomic layer of Al₀.₂₅Ga₀.₇₅As", "sort": "in place of As", "height_over_the_boundary_A": 1.4, "neighbours": "1 Al at 2.39 Å and 3 Ga at 2.39 Å", "replaces_atom": 81, "counts_as_the_interface": true, "energy_eV": {"r2SCAN": 0.0, "HSE06": 0.0}, "band_offset_shift_eV": {"r2SCAN": 0.0, "HSE06": 0.0}}, {"relaxed_in": "r2SCAN", "place": "the interior of Al₀.₂₅Ga₀.₇₅As", "sort": "in place of As", "height_over_the_boundary_A": 12.8, "neighbours": "1 Al at 2.39 Å and 3 Ga at 2.39 Å", "replaces_atom": 113, "counts_as_the_interface": false, "energy_eV": {"r2SCAN": 0.0, "HSE06": 0.0}}], "change_in_an_electrons_potential_energy": {"about": "In r²SCAN, with the dopant on that lowest site: the median over the other atoms in slices of 4 Å, against the deep atoms of GaAs.", "height_over_the_boundary_A": [-26, -22, -18, -14, -10, -6, -1, 2, 6, 10, 14, 18, 22, 26, 28], "eV": [0.0, 0.0, 0.0, 0.0, 0.0, 0.0, 0.0, 0.0, 0.0, 0.0, 0.0, 0.0, 0.0, 0.0, 0.0]}, "structures": {"about": "Cartesian positions in Å, both relaxed in r²SCAN. The doped one has the lowest site at the interface, and began from PET-MAD's relaxed structure. Atoms count from 1.", "cell": [[8.0147, 0.0, 0.0], [0.0, 8.0147, 0.0], [0.0, 0.0, 56.6979]], "boundary_z": 27.62, "clean": ["As 4.007 2.005 0.701", "As -0.001 6.013 0.701", "As 4.007 6.010 0.701", "As -0.001 2.002 0.701", "Ga -0.001 0.000 2.118", "Ga 4.007 4.007 2.118", "Ga 4.007 0.000 2.116", "Ga 0.000 4.007 2.116", "As 2.004 0.000 3.534", "As 6.011 4.007 3.534", "As 6.010 0.000 3.534", "As 2.003 4.007 3.534", "Ga 2.004 2.003 4.951", "Ga 6.011 6.011 4.951", "Ga 2.004 6.011 4.951", "Ga 6.011 2.004 4.951", "As 4.008 2.003 6.367", "As 0.000 6.011 6.368", "As 4.007 6.010 6.368", "As 0.000 2.003 6.367", "Ga 0.000 0.000 7.784", "Ga 4.007 4.007 7.784", "Ga 4.007 0.000 7.784", "Ga 0.000 4.007 7.784", "As 2.004 0.000 9.201", "As 6.011 4.007 9.201", "As 6.011 0.000 9.201", "As 2.004 4.007 9.201", "Ga 2.004 2.003 10.618", "Ga 6.011 6.011 10.618", "Ga 2.003 6.011 10.618", "Ga 6.011 2.004 10.618", "As 4.007 2.004 12.035", "As 0.000 6.011 12.035", "As 4.007 6.011 12.035", "As 0.000 2.004 12.034", "Ga -0.001 0.000 13.451", "Ga 4.007 4.008 13.451", "Ga 4.007 0.000 13.452", "Ga -0.001 4.007 13.451", "As 2.003 0.001 14.868", "As 6.010 4.008 14.868", "As 6.010 0.001 14.868", "As 2.003 4.008 14.868", "Ga 2.003 2.004 16.284", "Ga 6.010 6.012 16.285", "Ga 2.003 6.012 16.285", "Ga 6.010 2.005 16.284", "As 4.006 2.004 17.701", "As -0.001 6.012 17.701", "As 4.006 6.012 17.701", "As -0.001 2.005 17.701", "Ga -0.001 0.001 19.118", "Ga 4.006 4.008 19.118", "Ga 4.006 0.001 19.119", "Ga -0.001 4.008 19.118", "As 2.002 0.001 20.535", "As 6.009 4.008 20.535", "As 6.009 0.001 20.535", "As 2.002 4.008 20.535", "Ga 2.002 2.004 21.952", "Ga 6.009 6.011 21.952", "Ga 2.002 6.012 21.952", "Ga 6.010 2.004 21.952", "As 4.006 2.004 23.368", "As -0.002 6.011 23.368", "As 4.005 6.012 23.368", "As -0.002 2.005 23.368", "Ga -0.001 0.001 24.784", "Ga 4.006 4.008 24.784", "Ga 4.006 0.000 24.786", "Ga -0.001 4.008 24.786", "As 2.001 0.000 26.201", "As 6.008 4.007 26.201", "As 6.011 0.000 26.201", "As 2.004 4.007 26.201", "Ga 2.003 2.003 27.618", "Ga 6.010 6.011 27.618", "Ga 2.003 6.011 27.618", "Ga 6.010 2.003 27.618", "As 4.007 2.003 29.037", "As 0.000 6.011 29.037", "As 4.007 6.011 29.037", "As -0.001 2.003 29.037", "Al 0.000 0.000 30.454", "Al 4.008 4.007 30.453", "Ga 4.007 0.000 30.456", "Ga -0.001 4.007 30.456", "As 2.001 -0.001 31.872", "As 6.009 4.006 31.872", "As 6.013 -0.001 31.872", "As 2.006 4.006 31.872", "Ga 2.004 2.003 33.291", "Ga 6.011 6.010 33.291", "Ga 2.004 6.010 33.291", "Ga 6.011 2.003 33.291", "As 4.008 2.004 34.710", "As 0.000 6.012 34.710", "As 4.008 6.009 34.710", "As 0.000 2.002 34.710", "Al 0.000 0.000 36.127", "Al 4.007 4.007 36.127", "Ga 4.007 0.000 36.127", "Ga 0.000 4.007 36.127", "As 2.003 0.000 37.544", "As 6.010 4.007 37.545", "As 6.013 0.000 37.544", "As 2.006 4.007 37.544", "Ga 2.004 2.004 38.964", "Ga 6.011 6.011 38.964", "Ga 2.004 6.011 38.964", "Ga 6.011 2.003 38.964", "As 4.008 2.005 40.383", "As 0.000 6.013 40.383", "As 4.008 6.010 40.383", "As 0.000 2.002 40.383", "Al 0.000 0.000 41.800", "Al 4.007 4.008 41.800", "Ga 4.007 0.000 41.800", "Ga -0.001 4.007 41.800", "As 2.002 0.001 43.217", "As 6.009 4.008 43.217", "As 6.012 0.001 43.217", "As 2.005 4.008 43.217", "Ga 2.003 2.004 44.636", "Ga 6.010 6.011 44.637", "Ga 2.003 6.012 44.636", "Ga 6.010 2.004 44.636", "As 4.006 2.006 46.056", "As -0.001 6.013 46.056", "As 4.006 6.010 46.055", "As -0.001 2.003 46.055", "Al -0.001 0.000 47.473", "Al 4.006 4.008 47.473", "Ga 4.006 0.001 47.472", "Ga -0.001 4.008 47.472", "As 2.001 0.001 48.890", "As 6.008 4.008 48.890", "As 6.011 0.001 48.890", "As 2.003 4.008 48.890", "Ga 2.002 2.005 50.309", "Ga 6.010 6.012 50.309", "Ga 2.002 6.012 50.309", "Ga 6.010 2.004 50.309", "As 4.006 2.007 51.728", "As -0.001 6.014 51.728", "As 4.006 6.010 51.728", "As -0.001 2.002 51.728", "Al -0.001 0.001 53.147", "Al 4.006 4.008 53.147", "Ga 4.006 0.001 53.144", "Ga -0.001 4.008 53.144", "As 2.003 0.000 54.563", "As 6.010 4.008 54.563", "As 6.010 0.001 54.563", "As 2.003 4.007 54.563", "Ga 2.003 2.004 55.982", "Ga 6.010 6.011 55.982", "Ga 2.003 6.011 55.982", "Ga 6.011 2.004 55.982"], "doped": ["As 4.001 1.996 0.707", "As -0.006 6.003 0.707", "As 4.001 6.000 0.707", "As -0.006 1.993 0.707", "Ga -0.006 -0.010 2.125", "Ga 4.001 3.998 2.125", "Ga 4.001 -0.010 2.123", "Ga -0.006 3.998 2.123", "As 1.998 -0.010 3.542", "As 6.005 3.998 3.542", "As 6.004 -0.010 3.542", "As 1.997 3.998 3.542", "Ga 1.997 1.994 4.960", "Ga 6.005 6.001 4.960", "Ga 1.997 6.001 4.960", "Ga 6.005 1.994 4.960", "As 4.001 1.994 6.378", "As -0.006 6.002 6.378", "As 4.001 6.001 6.378", "As -0.006 1.994 6.378", "Ga -0.007 -0.010 7.796", "Ga 4.001 3.998 7.796", "Ga 4.001 -0.010 7.796", "Ga -0.007 3.998 7.796", "As 1.997 -0.010 9.214", "As 6.005 3.998 9.214", "As 6.005 -0.010 9.214", "As 1.997 3.998 9.214", "Ga 1.997 1.994 10.632", "Ga 6.005 6.002 10.632", "Ga 1.997 6.002 10.632", "Ga 6.004 1.994 10.632", "As 4.001 1.994 12.050", "As -0.007 6.002 12.051", "As 4.001 6.002 12.050", "As -0.007 1.994 12.050", "Ga -0.007 -0.009 13.469", "Ga 4.001 3.998 13.468", "Ga 4.001 -0.009 13.468", "Ga -0.007 3.998 13.469", "As 1.997 -0.009 14.886", "As 6.004 3.998 14.886", "As 6.004 -0.009 14.886", "As 1.997 3.998 14.886", "Ga 1.998 1.994 16.305", "Ga 6.004 6.002 16.303", "Ga 1.997 6.002 16.303", "Ga 6.003 1.994 16.305", "As 4.000 1.994 17.726", "As -0.007 6.001 17.720", "As 4.001 6.002 17.722", "As -0.007 1.994 17.722", "Ga -0.007 -0.010 19.138", "Ga 4.001 4.000 19.142", "Ga 4.001 -0.012 19.142", "Ga -0.007 3.998 19.139", "As 1.994 -0.012 20.558", "As 6.006 4.000 20.559", "As 6.007 -0.012 20.558", "As 1.995 4.000 20.558", "Ga 1.996 1.994 21.972", "Ga 6.010 6.002 21.981", "Ga 1.991 6.001 21.981", "Ga 6.004 1.994 21.972", "As 4.000 1.994 23.386", "As -0.007 6.001 23.412", "As 4.001 6.002 23.389", "As -0.007 1.995 23.389", "Ga -0.006 0.003 24.820", "Ga 4.001 3.998 24.802", "Ga 4.001 -0.009 24.804", "Ga -0.006 3.986 24.823", "As 2.005 -0.001 26.229", "As 5.994 3.988 26.229", "As 5.997 -0.001 26.229", "As 2.008 3.988 26.229", "Ga 2.042 1.994 27.665", "Ga 6.001 6.001 27.628", "Ga 2.001 6.001 27.629", "Ga 5.960 1.993 27.665", "P 4.001 1.991 29.042", "As -0.007 6.002 29.043", "As 4.001 6.002 29.047", "As -0.006 1.995 29.041", "Al -0.006 -0.006 30.454", "Al 4.001 3.950 30.414", "Ga 4.001 0.035 30.421", "Ga -0.006 3.995 30.458", "As 2.005 -0.001 31.855", "As 5.992 3.988 31.854", "As 5.998 -0.001 31.855", "As 2.010 3.988 31.854", "Ga 1.998 1.994 33.283", "Ga 5.992 6.000 33.265", "Ga 2.010 6.000 33.265", "Ga 6.005 1.994 33.283", "As 4.001 1.995 34.703", "As -0.006 6.003 34.677", "As 4.001 5.999 34.700", "As -0.006 1.992 34.701", "Al -0.005 -0.016 36.109", "Al 4.002 3.998 36.118", "Ga 4.002 -0.010 36.118", "Ga -0.006 4.003 36.109", "As 1.994 -0.012 37.532", "As 6.006 3.999 37.532", "As 6.009 -0.012 37.531", "As 1.998 3.999 37.532", "Ga 1.996 1.993 38.950", "Ga 6.006 6.001 38.954", "Ga 1.998 6.001 38.954", "Ga 6.008 1.993 38.950", "As 4.002 1.995 40.369", "As -0.005 6.003 40.375", "As 4.002 5.999 40.374", "As -0.005 1.992 40.373", "Al -0.006 -0.010 41.792", "Al 4.002 3.996 41.790", "Ga 4.002 -0.009 41.790", "Ga -0.006 3.997 41.792", "As 1.997 -0.010 43.210", "As 6.003 3.997 43.210", "As 6.007 -0.010 43.210", "As 2.000 3.997 43.209", "Ga 1.998 1.994 44.631", "Ga 6.005 6.001 44.630", "Ga 1.999 6.001 44.630", "Ga 6.005 1.994 44.631", "As 4.002 1.995 46.051", "As -0.006 6.003 46.050", "As 4.002 5.999 46.051", "As -0.006 1.992 46.051", "Al -0.006 -0.010 47.469", "Al 4.002 3.997 47.469", "Ga 4.002 -0.010 47.469", "Ga -0.006 3.998 47.469", "As 1.996 -0.010 48.887", "As 6.004 3.998 48.887", "As 6.007 -0.010 48.888", "As 1.999 3.998 48.888", "Ga 1.998 1.994 50.308", "Ga 6.005 6.001 50.308", "Ga 1.998 6.001 50.308", "Ga 6.005 1.994 50.308", "As 4.001 1.996 51.729", "As -0.006 6.003 51.729", "As 4.001 5.999 51.729", "As -0.006 1.992 51.729", "Al -0.006 -0.010 53.148", "Al 4.001 3.998 53.148", "Ga 4.001 -0.010 53.146", "Ga -0.006 3.998 53.146", "As 1.997 -0.010 54.566", "As 6.005 3.998 54.566", "As 6.005 -0.010 54.566", "As 1.998 3.998 54.566", "Ga 1.997 1.994 55.987", "Ga 6.005 6.001 55.987", "Ga 1.997 6.001 55.987", "Ga 6.005 1.994 55.987"]}, "run_times": ["r²SCAN relaxation in our DFT code, 7 runs (160 atoms): 256 to 422 s each on 16 vCPUs (AMD EPYC).", "search of the dopant's sites with the learned potential PET-MAD (160 atoms): 109 s on 16 vCPUs (Intel Xeon).", "r²SCAN single point in our DFT code, 11 runs (160 to 320 atoms): 205 to 485 s each on 32 vCPUs (AMD EPYC).", "HSE06 single point in our DFT code, 10 runs (160 atoms): 169 to 223 s each on 32 vCPUs (AMD EPYC).", "r²SCAN single point in our DFT code, 10 runs (160 atoms): 90 to 216 s each on 16 vCPUs (AMD EPYC, Intel Xeon).", "r²SCAN relaxation in our DFT code, 4 runs (320 atoms): 217 to 424 s each on 32 vCPUs (AMD EPYC).", "r²SCAN band edges of a bulk crystal in our DFT code, 4 runs (2 to 8 atoms): 2 to 15 s each on 16 vCPUs (AMD EPYC).", "HSE06 band edges of a bulk crystal in our DFT code, 2 runs (2 to 8 atoms): 8 to 34 s each on 16 vCPUs (AMD EPYC)."]}